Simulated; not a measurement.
{"series": "The hops that limit the travel of guests between the sites in zinc-blende CdTe, at the charge +4", "what_changes": "the guest", "about": "These values are gathered from the members' own records, and the series may have further members that aren't given here. A pair of members is compared in the methods that have both. The methods disagree on it if two put it in opposite orders, each by more than any stated margin, and it's otherwise too close to tell if one is within that margin. Signs are counted likewise. A percentage is null where the mean size is within the margin. Agreement between methods doesn't show that they're right.", "quantities": [{"quantity": "the migration volume, in Å³", "methods_and_checks": ["Plane-wave PAW DFT, from supercells' stresses, with each method on its own lattice. This kind missed its check against measurements. The main methods missed five measured migration volumes, all small, by 93% of their mean size on average. Only one was in a host with a gap, germanium, where r²SCAN has the right sign but over twice the size. No saddle's anisotropy was checked. A migration volume can depend on the supercell's size, mostly in oxides and Ge. In r²SCAN a larger supercell changed 13 of 77 migration volumes by over 10% and 0.5 Å³, with a median of 19% among those. Ten of them were among the 32 in oxides, and two among the five in Ge."], "members": [{"member": "an interstitial Hf", "r²SCAN": -23.9, "HSE06": -24.9, "PBEsol": -25.5}, {"member": "an interstitial Zr", "r²SCAN": -11.1, "HSE06": -9.7, "PBEsol": -11.5}], "agreement": {"margin": 0.7, "all methods": {"on_each_member's_sign": {"agree": 2, "disagree": 0}, "on_each_pair's_order": {"agree": 1, "disagree": 0}}, "HSE06 against r²SCAN": {"on_each_member's_sign": {"agree": 2, "disagree": 0}, "on_each_pair's_order": {"agree": 1, "disagree": 0}, "mean_difference": 0.2, "mean_absolute_difference_as_percent_of_the_mean_size": 6.9, "mean_absolute_difference_in_changes_between_members_as_percent_of_their_mean_size": 18.8}, "PBEsol against r²SCAN": {"on_each_member's_sign": {"agree": 2, "disagree": 0}, "on_each_pair's_order": {"agree": 1, "disagree": 0}, "mean_difference": -1.0, "mean_absolute_difference_as_percent_of_the_mean_size": 5.7, "mean_absolute_difference_in_changes_between_members_as_percent_of_their_mean_size": 9.4}}}]}